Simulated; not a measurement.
{"formula": "SnSb4O12", "space_group": "I4/mmm", "property": "infrared spectrum", "method": {"name": "r²SCAN, from the harmonic vibrations at Γ and the Born charges", "program": "dft", "known_error": "In our tests of r²SCAN on 200 measured infrared and Raman lines of 41 crystals, half of the frequencies were within 1.6% and nine in ten within 7%, soft ones worst, but no intensity was compared with a measurement."}, "notes": ["By symmetry, the optical modes are 3A1g + 3B1g + 2B2g + 4Eg, seen in Raman spectra alone; 5A2u + 8Eu, seen in infrared spectra alone; and 2A1u + 2A2g + 4B1u + 3B2u, seen in neither.", "Only a few kinds of bond are examined in naming a mode's motion, so it may also stretch others.", "The lines are at their harmonic, transverse frequencies. Stability away from Γ wasn't calculated. Intensities are areas, averaged over directions and for a mole of the formula as it's written. A relative one has the largest as 100, and is null where symmetry forbids the line. Brackets give the direction of the field that is absorbed. Only the main shares of the kinetic energy are given.", "The values leave out spin–orbit coupling.", "The remaining notes are on the crystal's structure and ground state.", "The gap of an oxide of Zn, Cd, In or tetravalent Sn in r²SCAN is often half the real one."], "structure": {"cell": {"a": 7.697, "c": 7.314}, "sites": [["Sn", "2a", 0, 0, 0], ["Sb", "8f", 0.25, 0.25, 0.25], ["O", "8h", 0.3061, 0.3061, 0], ["O", "16n", 0, 0.2349, 0.1779]], "relaxed_in": "r²SCAN", "starting_structure": "a calculated one from the Alexandria database"}, "values": {"infrared_active_lines": 13, "strongest_line_cm-1": 725, "its_intensity_km_per_mol": 3639, "total_intensity_km_per_mol": 13795, "highest_polar_longitudinal_frequency_cm-1": 892, "lines": [{"frequency_cm-1": 80, "symmetry": "B1g", "relative_intensity": null, "raman_active": true, "kinetic_energy": "O 100%"}, {"frequency_cm-1": 103, "symmetry": "B2u", "relative_intensity": null, "raman_active": false, "kinetic_energy": "O 60%, Sb 40%"}, {"frequency_cm-1": 115, "symmetry": "A1u", "relative_intensity": null, "raman_active": false, "kinetic_energy": "Sb 95%"}, {"frequency_cm-1": 118, "symmetry": "B1u", "relative_intensity": null, "raman_active": false, "kinetic_energy": "Sb 92%"}, {"frequency_cm-1": 127, "symmetry": "A2u (∥ c)", "relative_intensity": 0, "raman_active": false, "kinetic_energy": "Sn 62%, Sb 36%"}, {"frequency_cm-1": 131, "symmetry": "Eu (⊥ c)", "relative_intensity": 6, "raman_active": false, "kinetic_energy": "Sn 65%, Sb 29%"}, {"frequency_cm-1": 187, "symmetry": "B1u", "relative_intensity": null, "raman_active": false, "kinetic_energy": "Sb 95%"}, {"frequency_cm-1": 199, "symmetry": "A2g", "relative_intensity": null, "raman_active": false, "kinetic_energy": "O 100%"}, {"frequency_cm-1": 225, "symmetry": "Eu (⊥ c)", "relative_intensity": 4, "raman_active": false, "kinetic_energy": "O 82%, Sb 16%"}, {"frequency_cm-1": 236, "symmetry": "B1g", "relative_intensity": null, "raman_active": true, "kinetic_energy": "O 100%"}, {"frequency_cm-1": 241, "symmetry": "Eu (⊥ c)", "relative_intensity": 25, "raman_active": false, "kinetic_energy": "Sb 60%, O 40%"}, {"frequency_cm-1": 284, "symmetry": "Eg", "relative_intensity": null, "raman_active": true, "kinetic_energy": "O 100%"}, {"frequency_cm-1": 287, "symmetry": "B2u", "relative_intensity": null, "raman_active": false, "kinetic_energy": "O 65%, Sb 35%"}, {"frequency_cm-1": 294, "symmetry": "Eu (⊥ c)", "relative_intensity": 47, "raman_active": false, "kinetic_energy": "O 62%, Sb 36%"}, {"frequency_cm-1": 311, "symmetry": "A2u (∥ c)", "relative_intensity": 31, "raman_active": false, "kinetic_energy": "Sb 44%, O 35%, Sn 21%"}, {"frequency_cm-1": 337, "symmetry": "Eg", "relative_intensity": null, "raman_active": true, "kinetic_energy": "O 100%"}, {"frequency_cm-1": 339, "symmetry": "A1g", "relative_intensity": null, "raman_active": true, "kinetic_energy": "O 100%"}, {"frequency_cm-1": 341, "symmetry": "A2u (∥ c)", "relative_intensity": 25, "raman_active": false, "kinetic_energy": "O 68%, Sb 31%"}, {"frequency_cm-1": 356, "symmetry": "Eu (⊥ c)", "relative_intensity": 35, "raman_active": false, "kinetic_energy": "Sb 46%, O 39%"}, {"frequency_cm-1": 364, "symmetry": "B2g", "relative_intensity": null, "raman_active": true, "kinetic_energy": "O 100%"}, {"frequency_cm-1": 380, "symmetry": "B2u", "relative_intensity": null, "raman_active": false, "kinetic_energy": "O 75%, Sb 25%"}, {"frequency_cm-1": 438, "symmetry": "A2u (∥ c)", "relative_intensity": 17, "raman_active": false, "kinetic_energy": "O 78%, Sb 21%"}, {"frequency_cm-1": 439, "symmetry": "Eu (⊥ c)", "relative_intensity": 12, "raman_active": false, "kinetic_energy": "O 66%, Sb 33%"}, {"frequency_cm-1": 452, "symmetry": "A1g", "relative_intensity": null, "raman_active": true, "kinetic_energy": "O 100%"}, {"frequency_cm-1": 456, "symmetry": "B1g", "relative_intensity": null, "raman_active": true, "kinetic_energy": "O 100%"}, {"frequency_cm-1": 487, "symmetry": "Eu (⊥ c)", "relative_intensity": 13, "raman_active": false, "kinetic_energy": "O 85%, Sb 15%"}, {"frequency_cm-1": 550, "symmetry": "A1g", "relative_intensity": null, "raman_active": true, "kinetic_energy": "O 100%"}, {"frequency_cm-1": 602, "symmetry": "A2g", "relative_intensity": null, "raman_active": false, "kinetic_energy": "O 100%", "motion": "stretches Sb–O"}, {"frequency_cm-1": 622, "symmetry": "A1u", "relative_intensity": null, "raman_active": false, "kinetic_energy": "O 95%", "motion": "stretches Sb–O"}, {"frequency_cm-1": 627, "symmetry": "Eg", "relative_intensity": null, "raman_active": true, "kinetic_energy": "O 100%", "motion": "stretches Sb–O"}, {"frequency_cm-1": 725, "symmetry": "Eu (⊥ c)", "relative_intensity": 100, "raman_active": false, "kinetic_energy": "O 96%", "motion": "stretches Sb–O"}, {"frequency_cm-1": 751, "symmetry": "B1u", "relative_intensity": null, "raman_active": false, "kinetic_energy": "O 96%", "motion": "stretches Sb–O"}, {"frequency_cm-1": 792, "symmetry": "B1u", "relative_intensity": null, "raman_active": false, "kinetic_energy": "O 92%", "motion": "stretches Sb–O"}, {"frequency_cm-1": 800, "symmetry": "A2u (∥ c)", "relative_intensity": 63, "raman_active": false, "kinetic_energy": "O 93%", "motion": "stretches Sb–O"}, {"frequency_cm-1": 822, "symmetry": "B2g", "relative_intensity": null, "raman_active": true, "kinetic_energy": "O 100%", "motion": "stretches Sb–O"}, {"frequency_cm-1": 838, "symmetry": "Eg", "relative_intensity": null, "raman_active": true, "kinetic_energy": "O 100%", "motion": "stretches Sb–O"}]}, "ground_state": {"method": "r²SCAN", "program": "dft", "energy_above_hull_meV_per_atom": 96, "magnetic_order": "none"}, "notes_on_the_results": {"notes": ["The Born charges, as means over directions and each element's atoms, are 4.32 for Sn, 5.05 for Sb and −2.04 for O. A line's dipole needn't follow from the mean Born charges, since their principal values run from 4.12 to 6.36 for Sb and from −3.15 to −1.09 for O."]}, "run_times": {"this_property": ["r²SCAN DFPT Γ-point phonons, permittivity and Born charges with their ground state (17 atoms, 4×4×4 k-mesh, further k-points of its own for the field's response): 68 s on 16 vCPUs (Intel Xeon)."]}}